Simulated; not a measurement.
{"title": "Ir dissolved in ε-TaN", "series": ["Guests in ε-TaN, between the sites", "Guests in ε-TaN, on the N site", "Guests in ε-TaN, on the Ta site", "Ir in conducting nitrides, between the sites", "Ir in conducting nitrides, on a metal's site", "Ir in conducting nitrides, on a non-metal's site"], "method": "Plane-wave PAW DFT in our DFT code, in a neutral periodic cell of the ideal crystal, of fixed size, at 0 K, with no zero-point energy or spin–orbit coupling. The learned potential PET-OMat-S 1.0 proposed starting structures, and gives none of the values. r²SCAN relaxed them with quicker settings: a 2×2×2 k-mesh, a smearing of 0.2 eV, coarser grids, larger cores for a host's late metals, and plane waves that fade out around 390 eV. r²SCAN's energies are single points at those structures, on a 5×4×4 mesh (interpolated from a coarser one) with that cutoff at 570 eV and a search for lower electronic and magnetic states, and are extrapolated from a smearing of 0.1 eV to none. PBEsol, RPBE and optB86b-vdW gave single points on the coarse mesh, with spin only where r²SCAN has moments and with those structures stretched to each one's own lattice, and take r²SCAN's correction for the mesh. Tantalum has 13 valence electrons.", "definitions": "A solution energy is that of putting one guest atom in the crystal, and is positive where that costs energy. The guest comes from face-centred cubic Ir. A removed host atom goes to a reservoir at either of two limits. Each is where the host meets that pure element (body-centred cubic Ta; N₂ gas) or, if that comes first, where the other element's vacancies cost nothing. Each method has its own limits, which are named as in r²SCAN. These are outer bounds, which ignore antisites, the host's other compounds and any that the guest would form. A relaxation volume is by how much the defect would swell the crystal at a fixed shape (which the bulk modulus also assumes), from the cell's pressure. The strain energy is roughly what that swelling would take off the solution energy, and hasn't been taken off. A route's highest saddle includes the making of any vacancy, and so is its activation energy in equilibrium, along its easiest direction. Routes and sites that aren't listed aren't compared, and may be lower.", "known_errors": "These solution energies haven't been checked against measurements. Interstitials' barriers in compounds haven't been checked against measurements. In compounds, activation energies were on average 51% off the measured ones, and 9 of 10 were too high. That misses our mark for the values. In tests, a final mesh 1.6 times as dense moved 9 solution energies by 0.03 eV on average (0.9% of their size, and 0.06 eV at most). Cells of twice the size moved 15 solution energies by 0.05 eV on average (1.4% of their size, and 0.19 eV at most). VASP in our DFT code's place moved 9 solution energies by 0.01 eV on average (0.3% of their size, and 0.03 eV at most).", "doubts": ["Some of these results are doubtful; see the notes after them."], "host": {"name": "ε-TaN", "structure": "the hexagonal ε phase", "space_group": "P-62m (189)", "r²SCAN lattice constants, Å": [5.201, 5.201, 2.909], "r²SCAN bulk modulus, GPa": 324, "supercell": "270 sites, at least 14.55 Å from their images", "formation energy, eV per atom": {"r²SCAN": -1.35, "PBEsol": -1.34, "RPBE": -0.98, "optB86b-vdW": -1.34}, "r²SCAN mean Bader charges, e": {"Ta": 1.72, "N": -1.72}, "r²SCAN chemical potentials, in eV from the pure elements'": {"Ta-rich": {"Ta": 0.0, "N": -2.7}, "N-rich": {"Ta": -2.7, "N": 0.0}}}, "sites": {"on the Ta site": {"solution energy, eV": {"against pure Ta": {"r²SCAN": 3.95, "PBEsol": 3.91, "RPBE": 3.67, "optB86b-vdW": 3.83}, "Ta-rich": {"r²SCAN": 3.95, "PBEsol": 3.91, "RPBE": 3.67, "optB86b-vdW": 3.83}, "N-rich": {"r²SCAN": 1.25, "PBEsol": 1.22, "RPBE": 1.7, "optB86b-vdW": 1.15}}, "agreement": "r²SCAN, PBEsol, RPBE and optB86b-vdW put its value against pure Ta from 3.67 to 3.95 eV, a spread of 7% of r²SCAN's value.", "in r²SCAN": {"guest's nearest atoms' distances, Å": {"N": [2.11, 2.11, 2.11], "Ta": [2.42]}, "guest's Bader charge, e": -0.22, "guest's Bader volume, Å³": 18.1, "guest's moment, μB": 0.0, "relaxation volume, Å³": 0.2, "those distances in the perfect crystal, Å": {"N": [2.04, 2.04, 2.04]}, "guest's distance from the site, Å": 0.61, "largest move of a host atom, Å": 0.13, "strain energy of the fixed cell, eV": 0.0, "atoms around the guest (x y z from it, Å)": "N 2.02 0.00 -0.63; N -1.01 -1.75 -0.63; N -1.01 1.75 -0.63; Ta 0.00 0.00 2.42; Ta -2.58 1.50 0.83; Ta 2.59 1.49 0.83; Ta 2.59 -1.49 0.83; Ta -2.59 -1.50 0.83; Ta -0.01 2.99 0.83; Ta -0.01 -2.99 0.83; N 2.05 0.00 2.34; N -1.02 1.78 2.34; N -1.02 -1.78 2.34; N 1.58 2.74 -0.62; N 1.58 -2.74 -0.62; N -3.16 0.00 -0.62", "each Wyckoff site's energy over the lowest, with the quicker settings, eV": [["1a", 0.0], ["2d", 0.72]]}}, "on the N site": {"solution energy, eV": {"against pure N": {"r²SCAN": 8.23, "PBEsol": 8.24, "RPBE": 7.12, "optB86b-vdW": 8.06}, "Ta-rich": {"r²SCAN": 5.53, "PBEsol": 5.56, "RPBE": 5.15, "optB86b-vdW": 5.38}, "N-rich": {"r²SCAN": 8.23, "PBEsol": 8.24, "RPBE": 7.12, "optB86b-vdW": 8.06}}, "agreement": "r²SCAN, PBEsol, RPBE and optB86b-vdW put its value against pure N from 7.12 to 8.24 eV, a spread of 14% of r²SCAN's value.", "in r²SCAN": {"guest's nearest atoms' distances, Å": {"Ta": [2.29, 2.47, 2.48, 2.48, 2.48], "N": [2.82, 2.82]}, "guest's Bader charge, e": -1.51, "guest's Bader volume, Å³": 19.3, "guest's moment, μB": 0.0, "relaxation volume, Å³": 16.8, "those distances in the perfect crystal, Å": {"Ta": [2.04, 2.16, 2.16, 2.16, 2.16]}, "guest's distance from the site, Å": 0.47, "largest move of a host atom, Å": 0.72, "strain energy of the fixed cell, eV": 0.09, "atoms around the guest (x y z from it, Å)": "Ta 1.14 -1.98 0.00; Ta -1.95 0.15 -1.51; Ta -1.95 0.15 1.51; Ta 0.85 1.77 -1.51; Ta 0.85 1.77 1.51; N 2.43 1.43 0.00; N -2.46 -1.39 0.00; N -0.26 0.44 -2.96; N -0.26 0.44 2.96; N 0.26 3.19 0.00; N -2.89 1.37 0.00; Ta 0.77 -1.34 -2.87; Ta 0.77 -1.34 2.87; N 3.07 -1.41 0.00; N -0.31 -3.36 0.00"}}, "added, as an interstitial": {"solution energy, eV": {"r²SCAN": 7.87, "PBEsol": 7.87, "RPBE": 7.36, "optB86b-vdW": 7.64}, "agreement": "r²SCAN, PBEsol, RPBE and optB86b-vdW put it from 7.36 to 7.87 eV, a spread of 6% of r²SCAN's value.", "in r²SCAN": {"form": "The guest lies off the sites, 0.94 Å from the nearest. Empty or shared site: N (0.9 Å from the guest). An atom of N (3.1 Å from the guest) lies off the sites, 2.0 Å from an atom of Ta.", "guest's nearest atoms' distances, Å": {"Ta": [2.25, 2.37, 2.37, 2.65, 2.89, 2.89], "N": [2.29]}, "guest's Bader charge, e": -1.52, "guest's Bader volume, Å³": 20.1, "guest's moment, μB": 0.0, "relaxation volume, Å³": 23.1, "atoms around the guest (x y z from it, Å)": "Ta 0.99 -1.72 -1.07; N -0.31 0.53 2.21; Ta 0.92 2.05 0.77; Ta -2.23 0.22 0.77; Ta 0.74 -1.28 2.20; Ta 0.82 1.71 -2.18; Ta -1.89 0.14 -2.18; N 2.42 1.51 -0.76; N -2.52 -1.34 -0.76; N -1.16 2.00 -2.13; N 2.94 -1.32 -0.80; N -0.33 -3.21 -0.80; N 0.27 3.34 -0.69; N -3.03 1.43 -0.69; Ta 3.35 0.23 0.69; Ta -1.88 -2.79 0.69", "strain energy of the fixed cell, eV": 0.18}}}, "compared": {"Ta-rich": {"lowest of these sites": {"r²SCAN": "Ta site", "PBEsol": "Ta site", "RPBE": "Ta site", "optB86b-vdW": "Ta site"}, "each route's highest saddle over the guest on its lowest site, eV": {"as an interstitial": {"r²SCAN": 7.05, "PBEsol": 6.78, "RPBE": 6.64, "optB86b-vdW": 6.68}, "by Ta vacancies": {"r²SCAN": 6.22, "PBEsol": 6.53, "RPBE": 5.28, "optB86b-vdW": 6.3}}, "lowest of these routes": {"r²SCAN": "by Ta vacancies", "PBEsol": "by Ta vacancies", "RPBE": "by Ta vacancies", "optB86b-vdW": "by Ta vacancies"}}, "N-rich": {"lowest of these sites": {"r²SCAN": "Ta site", "PBEsol": "Ta site", "RPBE": "Ta site", "optB86b-vdW": "Ta site"}, "each route's highest saddle over the guest on its lowest site, eV": {"as an interstitial": {"r²SCAN": 9.74, "PBEsol": 9.47, "RPBE": 8.6, "optB86b-vdW": 9.37}, "by Ta vacancies": {"r²SCAN": 3.52, "PBEsol": 3.84, "RPBE": 3.31, "optB86b-vdW": 3.62}}, "lowest of these routes": {"r²SCAN": "by Ta vacancies", "PBEsol": "by Ta vacancies", "RPBE": "by Ta vacancies", "optB86b-vdW": "by Ta vacancies"}}}, "notes_on_the_results": {"doubts": ["The route as an interstitial has doubts, which its own record lists.", "The route by Ta vacancies has doubts, which its own record lists."]}, "run_times": ["r²SCAN relaxation of the perfect supercell, in our DFT code (270 atoms): 568 s on 16 vCPUs (AMD EPYC).", "r²SCAN single points at the full cutoff, on the fine mesh with a search for lower electronic states, and on the coarse mesh, in our DFT code, 8 runs (270 to 271 atoms): 78 to 114 s each on one H100.", "single points in PBEsol, RPBE, optB86b-vdW, in our DFT code (270 atoms): 3,895 s on 16 vCPUs (Intel Xeon).", "relaxations of a reference crystal or molecule in each functional, in our DFT code, 8 runs (1 to 6 atoms): 7 to 68 s each on 8 vCPUs (AMD EPYC, Intel Xeon).", "a search for single sites' forms with the learned potential PET-OMat-S 1.0, which only proposes structures, 2 runs (270 atoms): 136 to 287 s each on 4 vCPUs (Intel Xeon).", "r²SCAN relaxations of one site, in our DFT code, 2 runs (270 atoms): 875 to 2,021 s each on 16 vCPUs (Intel Xeon 6975P-C).", "single points in PBEsol, RPBE, optB86b-vdW, in our DFT code, 3 runs (270 to 271 atoms): 24 to 102 s each on one H100.", "a search for forms and paths with the learned potential PET-OMat-S 1.0, which only proposes structures, 2 runs (271 atoms): 6,772 to 6,948 s each on 8 vCPUs (AMD EPYC).", "a stretch of the search for the lowest path, which is many r²SCAN relaxations and elastic bands, in our DFT code, 2 runs (271 atoms): 2,056 to 2,753 s each on one H100."]}